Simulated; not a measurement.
{"formula": "Y3Pt", "space_group": "Pnma", "property": "magnetic moments under pressure", "method": {"name": "r²SCAN, from cells of slightly less and more volume with the shape and atoms relaxed, at 0 K", "program": "dft", "known_error": "In our tests of r²SCAN on three strongly magnetic metals, the net moment's fall with pressure was within 12% of the measured one in two of them, but three times too small in YFe₂, and in 29 crystals whose d ln m/d ln V was 1 or more, another meta-GGA found no magnetic order in half, and typically differed by a factor of two in the rest."}, "notes": ["The values leave out spin–orbit coupling."], "caution": "Some of these results are doubtful; see the notes after them.", "values": {"log_moment_slope_with_log_volume": 1.2, "hydrostatic_bulk_modulus_GPa": 55.8}, "structure": {"cell": {"a": 7.088, "b": 9.77, "c": 6.479}, "sites": [["Y", "4c", 0.03, 0.25, 0.1381], ["Y", "8d", 0.1729, 0.064, 0.6799], ["Pt", "4c", 0.3825, 0.25, 0.9466]], "relaxed_in": "r²SCAN", "starting_structure": "a calculated one from the Materials Project"}, "ground_state": {"method": "r²SCAN", "program": "dft", "energy_above_hull_meV_per_atom": 0, "magnetic_order": "ferromagnetic"}, "notes_on_the_results": {"notes": ["With 2% less and more volume (steps of 0.02 in ln V), and the shape and atoms relaxed, in the same magnetic order, the pressure changes by +1.17 and −1.06 GPa, which is a bulk modulus of 55.8 GPa. Each 1% of volume changes a by 0.23%, b by 0.53% and c by 0.24%.", "The integral of the spin density's size, which is 0.24 μB per atom, changes by −2.51% when squeezed and by +2.28% when stretched, so d ln m/d ln V is 1.20. The net moment changes by −0.038 and +0.042 μB per formula unit.", "In this method a strain lowers the structure's energy, so it is mechanically unstable, and these results are for it with its symmetry kept.", "The remaining notes are on the crystal's structure and ground state.", "DFT often gives a metal weak moments that the real one lacks, so this one's may not be real."]}, "run_times": {"this_property": ["r²SCAN relaxation in a fixed cell, 8 runs (16 atoms, 200 k-points, spin-polarised): from 44 s (1 step) to 2.0 min (4 steps) on 16 vCPUs (AMD EPYC), summing to 11 min."]}}